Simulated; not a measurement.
{"formula": "Cd3Te2S", "space_group": "P3m1", "property": "relaxed structure and formation energy", "method": {"name": "r²SCAN+rVV10", "program": "dft", "known_error": "On compounds with a large volume per atom in our tests, it missed measured formation enthalpies by 0.06 eV per atom and volumes by 1.7% on average. Its competing phases and elements may have used any of our builds. Put on one zero, their energies agreed within 0.13 meV per atom in nine of ten, but about one magnetic run in fifty ended in another state."}, "notes": ["A learned potential took the relaxation's first steps, and DFT finished it. No distortion of lower symmetry was looked for, except any that an order of spins or orbitals brings, so the crystal may be unstable against one.", "The values with spin–orbit coupling rest on a further run, with no atom moved. All the others leave it out.", "The hull is built from a list of measured and predicted phases of these elements, in the same method. Most of those were relaxed by a learned potential and then loosely by DFT, which in a few left the potential's cell as it was.", "A label such as Cd1 counts that element's sites, in the structure's order.", "The formation energy is relative to hcp Cd, trigonal Te and orthorhombic S₈.", "Our list of phases has no other structure of this formula, so none was compared.", "Its two gaps alone don't show whether spin–orbit coupling has inverted the bands.", "Without spin–orbit coupling, a narrow gap in r²SCAN+rVV10 of a compound of Sb, Te, Hg or Tl can be too wide as well as too narrow.", "With spin–orbit coupling a gap in r²SCAN+rVV10 is usually too narrow, unless the bands are inverted, so it needn't be nearer the real one than the gap without."], "caution": "Some of these results are doubtful; see the notes after them.", "values": {"formation_energy_eV_per_atom": -0.562, "energy_above_hull_meV_per_atom": 45, "cohesive_energy_eV_per_atom": 2.57, "band_gap_eV": 0.55, "gap_is_direct": true, "least_direct_gap_eV": 0.55, "density_g_per_cm3": 5.54, "volume_Å3_per_atom": 31.21, "magnetic_order": "none", "formation_energy_with_spin_orbit_eV_per_atom": -0.556, "band_gap_with_spin_orbit_eV": 0.29, "least_direct_gap_with_spin_orbit_eV": 0.29, "dimensions_of_bonding": 3, "is_polar": true, "nearest_neighbours_Å": {"Cd–S": 2.53, "Cd–Te": 2.78}, "neighbours": {"Cd1": "4 Te (3 at 2.78 and 1 at 2.80 Å) [CdTe₄ tetrahedron, angles 106 to 113°]", "Cd2": "3 S at 2.65 Å and 1 Te at 2.82 Å [CdS₃Te, with angles of 104 and 114°]", "Cd3": "1 S at 2.53 Å and 3 Te at 2.78 Å [CdSTe₃ tetrahedron, angles 106 to 113°]", "Te1": "4 Cd (3 at 2.78 and 1 at 2.80 Å)", "Te2": "4 Cd (3 at 2.78 and 1 at 2.82 Å)", "S": "4 Cd (1 at 2.53 and 3 at 2.65 Å)"}, "lowest_mixture_of_other_formulas": [{"formula": "CdTe", "space_group": "F-43m", "share_of_atoms": 0.667, "formation_energy_eV_per_atom": -0.517, "structure_is_from": "the Materials Project"}, {"formula": "CdS", "space_group": "P6_3mc", "share_of_atoms": 0.333, "formation_energy_eV_per_atom": -0.786, "structure_is_from": "the Materials Project"}], "energy_above_that_mixture_meV_per_atom": 45}, "structure": {"cell": {"a": 4.448, "c": 10.931}, "sites": [["Cd", "1a", 0, 0, 0], ["Cd", "1b", "1/3", "2/3", 0.356], ["Cd", "1c", "2/3", "1/3", 0.6456], ["Te", "1a", 0, 0, 0.7436], ["Te", "1b", "1/3", "2/3", 0.0978], ["S", "1c", "2/3", "1/3", 0.4141]], "relaxed_in": "r²SCAN+rVV10", "before_relaxation": {"source": "a calculated one from the Alexandria database", "space_group": "P3m1", "cell": {"a": 4.513, "c": 11.08}, "sites": [["Cd", "1a", 0, 0, 0], ["Cd", "1b", "1/3", "2/3", 0.3547], ["Cd", "1c", "2/3", "1/3", 0.6463], ["Te", "1a", 0, 0, 0.7436], ["Te", "1b", "1/3", "2/3", 0.0968], ["S", "1c", "2/3", "1/3", 0.4148]]}}, "notes_on_the_results": {"notes": ["With a gap as narrow as this crystal's, r²SCAN+rVV10 can put the wrong valley lowest, as it does in Ge.", "Through its 4 Te, Cd1 shares corners with 12 Cd (Cd–Te–Cd 106 to 113°). Through its 1 Te and 3 S, Cd2 shares corners with 12 Cd (Cd–S/Te–Cd 104 to 114°). Through its 3 Te and 1 S, Cd3 shares corners with 12 Cd (Cd–S/Te–Cd 104 to 113°).", "The relaxed crystal is itself among the listed phases, one from Alexandria.", "No moments survive from a start with parallel spins.", "The band gap is direct, at Γ."]}, "run_times": {"relaxation_and_ground_state": ["The learned potential PET-MAD, first guess at the structure, which DFT may not use (6 atoms): 14 s on 4 vCPUs (AMD EPYC).", "r²SCAN+rVV10 single point, 4 runs (6 atoms): from 7 s (72 k-points) to 12 s (288 k-points) on 4 vCPUs (AMD EPYC), summing to 41 s.", "r²SCAN+rVV10 relaxation (6 atoms, 144 k-points, 5 steps): 14 s on 4 vCPUs (AMD EPYC).", "r²SCAN+rVV10 single point with band energies, 2 runs (6 atoms, 144 k-points): 8 s (bands at 3 k-points) and 15 s (bands at 69 k-points) on 4 vCPUs (AMD EPYC).", "r²SCAN+rVV10+SOC single point with band energies (6 atoms, 72 k-points, bands at 6 k-points): 20 s on 4 vCPUs (AMD EPYC).", "r²SCAN+rVV10+SOC single point with band energies (6 atoms, 72 k-points, with a search for the band edges over many further k-points): 8 s on 16 vCPUs (AMD EPYC).", "Together these used 9.6 vCPU-minutes."]}}